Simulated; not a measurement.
{"formula": "NbS2Br2", "space_group": "C2/m", "property": "refractive index and optical absorption", "method": {"name": "r²SCAN+rVV10 by independent particles, moved to HSE06's gap, without excitons, local fields, phonons or spin–orbit coupling", "program": "dft", "known_error": "In our tests on 54 crystals with direct gaps over 1.2 eV, it missed the refractive index measured below the gap by 3% on average, while Abbe numbers were about a quarter too high, and absorption near the edge was often only half the measured."}, "notes": ["Local fields would lower the index and the absorption most for light polarised perpendicular to its layers. In our tests on four layered semiconductors, that index less the one within the layers was 0.2 to 0.6 too high, so a large birefringence may be half the real one, and a small one many times too small or of the wrong sign.", "The onsets share the error of HSE06's gap. We have no test on such crystals, and in our tests on other compounds of early transition metals HSE06 was usually wider than the measured gap, mostly an edge of absorption, by 0.4 to 1.0 eV.", "Coordinates of k are in the reciprocal axes of the conventional cell.", "The remaining notes are on the crystal's structure and ground state.", "The gap in r²SCAN+rVV10 is typically 20 to 30% too narrow, by our tests."], "values": {"refractive_index_at_long_wavelengths": 2.46, "electronic_permittivity": 6.08, "refractive_index_at_589_nm": 2.63, "refractive_index_at_589_nm_by_polarisation": {"nearly perpendicular to the ab plane": 2.45, "at 10° from a": 2.65, "along b": 2.77}, "birefringence_at_long_wavelengths": 0.221, "birefringence_at_589_nm": 0.319, "abbe_number": null, "onset_of_direct_absorption_at_1_per_μm_eV": 2.84, "onset_above_band_gap_eV": 0.5, "onset_of_direct_absorption_at_10_per_μm_eV": 3.59, "direct_absorption_at_589_nm_per_μm": 0, "efficiency_of_an_ideal_solar_cell_0.5_μm_thick_by_direct_absorption_percent": 7.7}, "structure": {"cell": {"a": 6.593, "b": 11.357, "c": 6.918, "beta": 110.16}, "sites": [["Nb", "4g", 0, 0.1256, 0], ["S", "4i", 0.1419, 0, 0.3131], ["S", "4i", 0.3261, 0, 0.1338], ["Br", "8j", 0.2302, 0.2036, 0.7635]], "relaxed_in": "r²SCAN+rVV10", "starting_structure": "a calculated one from the Materials Project"}, "ground_state": {"method": "r²SCAN+rVV10", "program": "dft", "energy_above_hull_meV_per_atom": 0, "magnetic_order": "none"}, "notes_on_the_results": {"notes": ["Every transition is moved up by 0.73 eV, which makes the least direct gap 2.35 eV, as in HSE06. That is also its band gap, to within 0.02 eV.", "The transition across r²SCAN+rVV10's least direct gap, at the zone-boundary point k = (0, 1, 0.5), is forbidden or nearly so: its Kane energy 2|p|²/m is under 0.01 eV. The first transition at that point whose mean Kane energy is 1 eV or more lies 2.60 eV higher.", "Direct absorption that is under 1 per μm, but can still matter in a thick piece, begins at the least direct gap of 2.35 eV.", "Some polarisation reaches 1 per μm at 2.57 eV, and at 3.11 eV all of them do, a spread of 0.53 eV. The first polarisation lies at 7° from a and the last nearly perpendicular to the ab plane, 73° apart.", "Up to 9 eV, the mean ε₂, smoothed, has peaks of 8.0 at 3.9 eV and 9.1 at 5.1 eV.", "The mean index rises by 0.1636 from 656 to 486 nm, for an Abbe number of 10.0, which doesn't count, since the crystal absorbs at or near those wavelengths.", "Sunlight (AM1.5G) offers 8.4 mA/cm² above the band gap of 2.34 eV, of which a film 500 nm thick on a mirror, with no reflection at its front, absorbs 4.1. With only the radiative loss of a perfect absorber with that gap, a film's efficiency would be 7.7%."]}, "run_times": {"this_property": ["HSE06 single point with band energies (10 atoms, 36 k-points, bands at 6 k-points): 16 s on 16 vCPUs (AMD EPYC).", "r²SCAN+rVV10 single point with independent-particle optics, 2 runs (10 atoms, 84 k-points): 24 s (1 k-point for the optics, 28 empty bands) and 2.6 min (55 empty bands) on 4 vCPUs (AMD EPYC).", "Together these used 16 vCPU-minutes."]}}